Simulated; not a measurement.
{"formula": "Eu2(CO3)2(C2O4)·2H2O", "space_group": "Amm2", "property": "band gap and magnetic moments under pressure", "method": {"name": "r²SCAN, from cells of slightly less and more volume with the shape and atoms relaxed, at 0 K", "program": "dft", "known_error": "In our tests of r²SCAN on nine mostly stiff crystals without moments, the gap's dE/d ln V was on average 1.0 eV from the measured one and its dE/dP 7 meV per GPa, though a soft crystal's error per GPa can be many times that, and those tests say nothing of a magnet's slopes."}, "notes": ["The remaining notes are on the crystal's structure and ground state.", "r²SCAN puts Eu's filled 4f levels too high, which narrows the gap of a compound of divalent Eu or closes it, and its volume can be 5% too small. It also binds trivalent Eu too weakly, by about 0.6 eV for each Eu atom beyond its usual error, in our test against measurement.", "Beside the open 4f shell of trivalent Ce, Eu or Yb, the gap in r²SCAN usually opens at the 4f levels, and was 4 to 8 times too narrow in our tests on five oxides.", "r²SCAN can choose the wrong magnetic order, or give one to a crystal that really has none."], "caution": "Some of these results are doubtful; see the notes after them.", "values": {"gap_slope_with_pressure_meV_per_GPa": null, "gap_slope_with_log_volume_eV": null, "least_direct_gap_slope_with_log_volume_eV": null, "log_moment_slope_with_log_volume": null, "hydrostatic_bulk_modulus_GPa": null}, "structure": {"cell": {"a": 4.841, "b": 15.294, "c": 7.972}, "sites": [["Eu", "4d", 0, 0.2078, 0], ["H", "4d", 0, 0.0977, 0.4013], ["H", "4d", 0, 0.0975, 0.6038], ["C", "2a", 0, 0, 0.101], ["C", "2a", 0, 0, 0.9054], ["C", "4e", 0.5, 0.2289, 0.1906], ["O", "4d", 0, 0.0732, 0.1717], ["O", "4d", 0, 0.0731, 0.8341], ["O", "4d", 0, 0.1333, 0.5028], ["O", "4e", 0.5, 0.1872, 0.0493], ["O", "8f", 0.2665, 0.2492, 0.2525]], "relaxed_in": "r²SCAN", "starting_structure": "a measured one from the Crystallography Open Database"}, "ground_state": {"method": "r²SCAN", "program": "dft", "energy_above_hull_meV_per_atom": 15, "band_gap_eV": 0.16, "magnetic_order": "ferrimagnetic"}, "notes_on_the_results": {"notes": ["Under pressure the cell's shape doesn't follow smoothly, so the numbers that follow may be far off, and don't count as results. With 1% less and more volume (steps of 0.01 in ln V), and the shape and atoms relaxed, in the same magnetic order, the pressure changes by +0.49 and −0.46 GPa, which is a bulk modulus of 47.1 GPa. Each 1% of volume changes a by 0.32%, b by 0.47% and c by 0.21%. The r²SCAN gap changes by −41 meV when squeezed and by +5 meV when stretched. Those make no single slope. The squeezed side alone gives a dE/d ln V of 4.09 eV and the stretched side 0.51, and neither counts as a result. The least direct gap changes by −15 meV when squeezed and by +6 meV when stretched. Those make no single slope. The squeezed side alone gives a dE/d ln V of 1.52 eV and the stretched side 0.65, and neither counts as a result. The integral of the spin density's size, which is 0.58 μB per atom, changes by −0.48% when squeezed and by +0.61% when stretched, but some spins turn over, so no slope is given.", "Its elastic constants didn't settle whether the structure is mechanically stable, and these results are for it with its symmetry kept.", "The remaining notes are on the crystal's structure and ground state.", "Its Eu has a moment of about 6 μB, which marks it as trivalent, or nearly so. The real trivalent ion has no moment in its ground state, since its orbital moment, which is left out here, cancels its spin. r²SCAN also puts its one empty majority-spin 4f level at or just above the Fermi level, which closes any real gap or makes it far too narrow.", "Its opposed Eu moments are equal, as in an antiferromagnet, and it counts as ferrimagnetic only because the cell that was calculated lacks the symmetry that relates their sites in the structure that is given.", "In its magnetic order, a distortion shifts atoms by up to 0.10 Å, which is averaged out in the structure that is given."]}, "run_times": {"this_property": ["r²SCAN relaxation in a fixed cell, with its SCF unconverged, 2 runs (44 atoms, 72 k-points, spin-polarised): 8.2 to 8.4 min each on 16 vCPUs (AMD EPYC).", "r²SCAN relaxation in a fixed cell, 2 runs (44 atoms, 72 k-points, spin-polarised): 37 min (12 steps) and 38 min (11 steps) on 32 vCPUs (AMD EPYC).", "r²SCAN relaxation in a fixed cell, 7 runs (44 atoms, 72 k-points, spin-polarised): from 14 min to 22 min (both of those: 9 steps) on 16 vCPUs (AMD EPYC), summing to 2.0 h.", "r²SCAN single point with band energies, 3 runs (44 atoms, 72 k-points, spin-polarised): from 6.4 min (bands at 101 k-points) to 8.8 min (bands at 151 k-points) on 16 vCPUs (AMD EPYC), summing to 23 min.", "Together these used 83 vCPU-hours."]}}